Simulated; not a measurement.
{"formula": "Hf2TaSe6", "space_group": "C2/m", "property": "electric field gradients and quadrupole couplings", "method": {"name": "r²SCAN+rVV10", "program": "dft", "known_error": "In our tests on 74 crystals, 83 quadrupole couplings of various elements lay typically 10% from the measured ones, and within 25% four times in five, though small ones can be far off."}, "notes": ["The gradients are for atoms at rest. Vzz is the tensor's principal value of largest size. A coupling is the size of eQVzz/h, for the isotope's tabulated quadrupole moment Q (Stone, IAEA, INDC(NDS)-0833, 2021). A site's number counts its element's sites in the structure's order.", "Spin–orbit coupling is left out, which can move the gradients at and beside Hf and Ta. In our tests it moved some heavy elements' by next to nothing, and Bi's in Bi₂Se₃ by over half."], "caution": "Some of these results are doubtful; see the notes after them.", "values": {"sites": {"Hf": {"Vzz_1e21_V_per_m2": -8.54, "asymmetry": 0.33, "Vzz_axis": "at 52° to its shortest bond (to Se)", "isotope": "177Hf", "quadrupole_coupling_size_MHz": 696, "highest_NQR_line_MHz": 147}, "Ta": {"Vzz_1e21_V_per_m2": -14.2, "asymmetry": 0.58, "isotope": "181Ta", "quadrupole_coupling_size_MHz": 1087, "highest_NQR_line_MHz": 225}, "Se1": {"Vzz_1e21_V_per_m2": 2.5, "asymmetry": 0.46}, "Se2": {"Vzz_1e21_V_per_m2": 1.61, "asymmetry": 0.44}, "Se3": {"Vzz_1e21_V_per_m2": 3.45, "asymmetry": 0.78}}}, "structure": {"cell": {"a": 16.52, "b": 3.651, "c": 7.653, "beta": 106.65}, "sites": [["Hf", "4i", 0.3347, 0, 0.6682], ["Ta", "2a", 0, 0, 0], ["Se", "4i", 0.1636, 0, 0.0773], ["Se", "4i", 0.1662, 0, 0.5836], ["Se", "4i", 0.5026, 0, 0.7573]], "relaxed_in": "r²SCAN+rVV10", "starting_structure": "a calculated one from the Alexandria database"}, "ground_state": {"method": "r²SCAN+rVV10", "program": "dft", "energy_above_hull_meV_per_atom": 45, "magnetic_order": "none"}, "notes_on_the_results": {"notes": ["At Ta, Se1, Se2 and Se3, a coarser mesh of k-points may change the gradient by up to a quarter, or by 0.04 × 10²¹ V/m² where it is small."]}, "run_times": {"this_property": ["r²SCAN+rVV10 single point with electric field gradients, 2 runs (9 atoms): 29 s (972 k-points) and 57 s (2,112 k-points) on 16 vCPUs (AMD EPYC)."]}}